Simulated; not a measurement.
{"formula": "LaFe4Sb12", "space_group": "Im-3", "property": "surface energy and work function", "of": {"face": "(1 1 0)", "terminations": ["2 Sb, with Fe2Sb2 at 1.06 Å beneath it as cut", "Sb, with 2 Sb at 0.09 Å beneath it as cut"]}, "method": {"name": "r²SCAN on a slab", "program": "dft"}, "notes": ["The slab's two sides differ, so its energy and stress are their means, and any pair of numbers is in the order of the terminations.", "The slab is bare and stoichiometric. A learned potential (PET-OMat) chose its cut and starting positions, from which r²SCAN relaxed it, with its middle held.", "The values leave out spin–orbit coupling.", "The remaining notes are on the crystal's structure and ground state.", "r²SCAN puts the magnetic metals Cr, Fe and Co too low in energy beside many of their compounds, so one that has been made can seem unstable, most of all where that element is among its competing phases.", "r²SCAN can give a metal moments that are too large, or that the real one lacks, and can choose the wrong order."], "caution": "Some of these results are doubtful; see the notes after them.", "values": {"mean_surface_energy_J_per_m2": null, "work_function_eV": null}, "structure": {"cell": {"a": 9.173}, "sites": [["La", "2a", 0, 0, 0], ["Fe", "8c", 0.25, 0.25, 0.25], ["Sb", "24g", 0, 0.1614, 0.3364]], "relaxed_in": "r²SCAN", "starting_structure": "a calculated one from the Materials Project", "slab": {"atoms": 68, "thickness_A": 13.0, "surface_cell": {"a": 9.17, "b": 12.97, "gamma": 90.0}}}, "ground_state": {"method": "r²SCAN", "program": "dft", "energy_above_hull_meV_per_atom": 46, "magnetic_order": "antiferromagnetic"}, "notes_on_the_results": {"notes": ["Those differ slightly, which adds to the error of any difference between the runs, and can by itself fail a check.", "The slab, or the cell that it's set against, may not have kept the crystal's state of spins and orbitals. So its figures are unreliable, and none is given as a value.", "The cut breaks 6.7 Fe–Sb (2.56 Å), 5.0 La–Sb (3.42 Å) and 3.4 Sb–Sb (2.96 to 3.00 Å) bonds per nm², for the two new faces together."], "on_the_method": {"known_error": "None applies, since it gives no value."}}, "run_times": {"this_property": ["The learned potential PET-OMat, first guess at the structure, which DFT may not use (34 atoms): 11 s on 4 vCPUs (AMD EPYC).", "The learned potential PET-OMat, screening and relaxations of candidate slabs, 3 runs (at most 96 atoms): from 84 s (1 face) to 2.1 min (3 faces) on 16 vCPUs (AMD EPYC), summing to 5.2 min.", "r²SCAN relaxation in a fixed cell, 4 runs (68 atoms, spin-polarised, cell with vacuum): from 10 min (16 k-points, 6 steps) to 49 min (9 k-points, 29 steps) on 16 vCPUs (Intel Xeon), summing to 2.0 h.", "r²SCAN single point, 5 runs (spin-polarised): from 3.2 min (34 atoms, 288 k-points) to 34 min (68 atoms, 25 k-points, cell with vacuum) on 16 vCPUs, summing to 59 min.", "r²SCAN single point, 2 runs (34 atoms, spin-polarised): 8 s (300 k-points) and 12 s (325 k-points) on one H100 GPU.", "r²SCAN single point (68 atoms, 30 k-points, spin-polarised, cell with vacuum): 21 min on 32 vCPUs (Intel Xeon).", "r²SCAN relaxation in a fixed cell, with its SCF unconverged (68 atoms, 9 k-points, spin-polarised, cell with vacuum, 4 steps): 58 min on 16 vCPUs (AMD EPYC).", "r²SCAN relaxation in a fixed cell (68 atoms, 9 k-points, spin-polarised, cell with vacuum, 12 steps): 9.6 h on 32 vCPUs (Intel Xeon).", "Together these used 381 vCPU-hours and 21 s of an H100.", "These runs were for 5 cuts of its faces together."]}}